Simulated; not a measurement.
{"series": "A free film of a compound in the phase α-PbO₂-type (Pbcn) with (100) faces, 6 layers of cations thick, at its crystal's own lattice, with 1 × (H2O taken up) on each face of the cell", "what_changes": "the compound", "about": "These values are gathered from the members' own records, and the series may have further members that aren't given here. A pair of members is compared in the methods that have both. The methods disagree on it if two put it in opposite orders, each by more than any stated margin, and it's otherwise too close to tell if one is within that margin. Signs are counted likewise. A percentage is null where the mean size is within the margin. Agreement between methods doesn't show that they're right.", "quantities": [{"quantity": "the mean surface energy of its two faces, against free H2O at 0 K, in J/m²", "methods_and_checks": ["Single points, in VASP unless another code is named, on r²SCAN+rVV10 structures that the learned potential PET-MAD searched, at 0 K with static nuclei. One-shot HSE06 is HSE06's energy and levels on r²SCAN+rVV10's orbitals, without self-consistency. r²SCAN+rVV10's adsorption energies of water, with no vibrations, against 10 heats measured on oxides' powders: 39% off on average (our mark is 25%), and 10 are too large in size; the changes between them are 59% off (mark 50%), and 26 of 33 go the right way. This missed our marks. r²SCAN+rVV10's adsorption energies of water and ammonia, with no vibrations, against 6 from thermal desorption off single faces of TiO2 and MgO: 24% off on average (our mark is 25%), and 5 are too large in size; the changes between them are 40% off (mark 50%), and 6 of 6 go the right way. This met our marks. r²SCAN+rVV10's surface energies with water, against 7 measured on powders: 62% off on average (our mark is 25%), and 0 are too large in size; the changes between them are 92% off (mark 50%), and 13 of 17 go the right way. This missed our marks. A search with twice the effort, from another seed, found a lower form, by over 0.02 J/m², in 3 of 34 films with an ending or moved ions that keep their phase. The largest gain was 0.09 J/m², or 8% of their mean surface energy. The records give the forms so found, but a film with no such start may have missed as much."], "members": [{"member": "TiO2", "note": "It was cut through a plane of cations, which left at least one face grooved or stepped, with its outer plane only partly filled. Its layers here are equal groups of cations in order of their heights as cut, and one may span two planes. It lies on another cut of the crystal than the one that breaks the fewest bonds, on which it ended higher or left its phase. Like films may lie on either cut, and a difference between them can be mainly due to that. The bare film that its change counts from lies on another cut of the crystal, so that change includes rearranging the film from one cut to the other.", "r²SCAN+rVV10": 0.581, "r²SCAN": 0.405, "PBEsol": 0.34, "LDA": 0.393, "one-shot HSE06": 0.282}, {"member": "GeO2", "note": "It was cut through a plane of cations, which left at least one face grooved or stepped, with its outer plane only partly filled. Its layers here are equal groups of cations in order of their heights as cut, and one may span two planes. It lies on another cut of the crystal than the one that breaks the fewest bonds, on which it ended higher or left its phase. Like films may lie on either cut, and a difference between them can be mainly due to that. The bare film that its change counts from lies on another cut of the crystal, so that change includes rearranging the film from one cut to the other.", "r²SCAN+rVV10": 0.261, "r²SCAN": 0.06, "PBEsol": -0.008, "LDA": 0.05, "one-shot HSE06": -0.067}], "agreement": {"margin": 0.02, "all methods": {"on_each_member's_sign": {"agree": 1, "disagree": 1}, "on_each_pair's_order": {"agree": 1, "disagree": 0}}, "r²SCAN against r²SCAN+rVV10": {"on_each_member's_sign": {"agree": 2, "disagree": 0}, "on_each_pair's_order": {"agree": 1, "disagree": 0}, "mean_difference": -0.188, "mean_absolute_difference_as_percent_of_the_mean_size": 44.8, "mean_absolute_difference_in_changes_between_members_as_percent_of_their_mean_size": 7.8}, "PBEsol against r²SCAN+rVV10": {"on_each_member's_sign": {"agree": 1, "disagree": 0, "too_close_to_tell": 1}, "on_each_pair's_order": {"agree": 1, "disagree": 0}, "mean_difference": -0.255, "mean_absolute_difference_as_percent_of_the_mean_size": 60.6, "mean_absolute_difference_in_changes_between_members_as_percent_of_their_mean_size": 8.8}, "LDA against r²SCAN+rVV10": {"on_each_member's_sign": {"agree": 2, "disagree": 0}, "on_each_pair's_order": {"agree": 1, "disagree": 0}, "mean_difference": -0.199, "mean_absolute_difference_as_percent_of_the_mean_size": 47.4, "mean_absolute_difference_in_changes_between_members_as_percent_of_their_mean_size": 7.2}, "one-shot HSE06 against r²SCAN+rVV10": {"on_each_member's_sign": {"agree": 1, "disagree": 1}, "on_each_pair's_order": {"agree": 1, "disagree": 0}, "mean_difference": -0.314, "mean_absolute_difference_as_percent_of_the_mean_size": 74.5, "mean_absolute_difference_in_changes_between_members_as_percent_of_their_mean_size": 9.1}}}, {"quantity": "the film's energy over the compound's usual crystal, against free H2O at 0 K, in meV per cation", "methods_and_checks": ["Single points, in VASP unless another code is named, on r²SCAN+rVV10 structures that the learned potential PET-MAD searched, at 0 K with static nuclei. One-shot HSE06 is HSE06's energy and levels on r²SCAN+rVV10's orbitals, without self-consistency. r²SCAN+rVV10's adsorption energies of water, with no vibrations, against 10 heats measured on oxides' powders: 39% off on average (our mark is 25%), and 10 are too large in size; the changes between them are 59% off (mark 50%), and 26 of 33 go the right way. This missed our marks. r²SCAN+rVV10's adsorption energies of water and ammonia, with no vibrations, against 6 from thermal desorption off single faces of TiO2 and MgO: 24% off on average (our mark is 25%), and 5 are too large in size; the changes between them are 40% off (mark 50%), and 6 of 6 go the right way. This met our marks. r²SCAN+rVV10's surface energies with water, against 7 measured on powders: 62% off on average (our mark is 25%), and 0 are too large in size; the changes between them are 92% off (mark 50%), and 13 of 17 go the right way. This missed our marks. A search with twice the effort, from another seed, found a lower form, by over 0.02 J/m², in 3 of 34 films with an ending or moved ions that keep their phase. The largest gain was 0.09 J/m², or 8% of their mean surface energy. The records give the forms so found, but a film with no such start may have missed as much."], "members": [{"member": "TiO2", "note": "It was cut through a plane of cations, which left at least one face grooved or stepped, with its outer plane only partly filled. Its layers here are equal groups of cations in order of their heights as cut, and one may span two planes. It lies on another cut of the crystal than the one that breaks the fewest bonds, on which it ended higher or left its phase. Like films may lie on either cut, and a difference between them can be mainly due to that. The bare film that its change counts from lies on another cut of the crystal, so that change includes rearranging the film from one cut to the other.", "r²SCAN+rVV10": 135.6, "r²SCAN": 93.7, "PBEsol": 71.9, "LDA": 81.5, "one-shot HSE06": 70.0}, {"member": "GeO2", "note": "It was cut through a plane of cations, which left at least one face grooved or stepped, with its outer plane only partly filled. Its layers here are equal groups of cations in order of their heights as cut, and one may span two planes. It lies on another cut of the crystal than the one that breaks the fewest bonds, on which it ended higher or left its phase. Like films may lie on either cut, and a difference between them can be mainly due to that. The bare film that its change counts from lies on another cut of the crystal, so that change includes rearranging the film from one cut to the other.", "r²SCAN+rVV10": 168.6, "r²SCAN": 124.5, "PBEsol": 95.8, "LDA": 104.5, "one-shot HSE06": 97.3}], "agreement": {"margin": 3.0, "all methods": {"on_each_member's_sign": {"agree": 2, "disagree": 0}, "on_each_pair's_order": {"agree": 1, "disagree": 0}}, "r²SCAN against r²SCAN+rVV10": {"on_each_member's_sign": {"agree": 2, "disagree": 0}, "on_each_pair's_order": {"agree": 1, "disagree": 0}, "mean_difference": -43.0, "mean_absolute_difference_as_percent_of_the_mean_size": 28.3, "mean_absolute_difference_in_changes_between_members_as_percent_of_their_mean_size": 6.7}, "PBEsol against r²SCAN+rVV10": {"on_each_member's_sign": {"agree": 2, "disagree": 0}, "on_each_pair's_order": {"agree": 1, "disagree": 0}, "mean_difference": -68.2, "mean_absolute_difference_as_percent_of_the_mean_size": 44.9, "mean_absolute_difference_in_changes_between_members_as_percent_of_their_mean_size": 27.6}, "LDA against r²SCAN+rVV10": {"on_each_member's_sign": {"agree": 2, "disagree": 0}, "on_each_pair's_order": {"agree": 1, "disagree": 0}, "mean_difference": -59.1, "mean_absolute_difference_as_percent_of_the_mean_size": 38.9, "mean_absolute_difference_in_changes_between_members_as_percent_of_their_mean_size": 30.3}, "one-shot HSE06 against r²SCAN+rVV10": {"on_each_member's_sign": {"agree": 2, "disagree": 0}, "on_each_pair's_order": {"agree": 1, "disagree": 0}, "mean_difference": -68.4, "mean_absolute_difference_as_percent_of_the_mean_size": 45.0, "mean_absolute_difference_in_changes_between_members_as_percent_of_their_mean_size": 17.3}}}, {"quantity": "the film's gap, in eV", "methods_and_checks": ["Single points, in VASP unless another code is named, on r²SCAN+rVV10 structures that the learned potential PET-MAD searched, at 0 K with static nuclei. One-shot HSE06 is HSE06's energy and levels on r²SCAN+rVV10's orbitals, without self-consistency. The crystals' ionisation energies in HSE06, one-shot or self-consistent, against 9 from photoemission on oxides and GaN: 7% off on average (our mark is 10%), and 3 are too large in size; the changes between them are 71% off (mark 50%), and 24 of 27 go the right way. This missed our marks. A search with twice the effort, from another seed, found a lower form, by over 0.02 J/m², in 3 of 34 films with an ending or moved ions that keep their phase. The largest gain was 0.09 J/m², or 8% of their mean surface energy. The records give the forms so found, but a film with no such start may have missed as much. With hydrogen on the faces, the levels depend on which of several nearly tied arrangements is lowest. In 33 of our first 94 watered films with several forms, those within 0.1 eV of each other differed by over 0.5 eV in the vacuum's step, and by up to 1.9 eV, or 30% of an ionisation energy. One-shot gaps are wider than self-consistent ones by 10% in TiO2, 32% in CeO2, and within 5% of them in our other compounds that had both."], "members": [{"member": "TiO2", "note": "It was cut through a plane of cations, which left at least one face grooved or stepped, with its outer plane only partly filled. Its layers here are equal groups of cations in order of their heights as cut, and one may span two planes. It lies on another cut of the crystal than the one that breaks the fewest bonds, on which it ended higher or left its phase. Like films may lie on either cut, and a difference between them can be mainly due to that. The bare film that its change counts from lies on another cut of the crystal, so that change includes rearranging the film from one cut to the other.", "r²SCAN+rVV10": 3.21, "one-shot HSE06": 4.79}, {"member": "GeO2", "note": "It was cut through a plane of cations, which left at least one face grooved or stepped, with its outer plane only partly filled. Its layers here are equal groups of cations in order of their heights as cut, and one may span two planes. It lies on another cut of the crystal than the one that breaks the fewest bonds, on which it ended higher or left its phase. Like films may lie on either cut, and a difference between them can be mainly due to that. The bare film that its change counts from lies on another cut of the crystal, so that change includes rearranging the film from one cut to the other.", "r²SCAN+rVV10": 3.31, "one-shot HSE06": 4.5}], "agreement": {"margin": 0.05, "one-shot HSE06 against r²SCAN+rVV10": {"on_each_member's_sign": {"agree": 2, "disagree": 0}, "on_each_pair's_order": {"agree": 0, "disagree": 1}, "mean_difference": 1.39, "mean_absolute_difference_as_percent_of_the_mean_size": 42.5, "mean_absolute_difference_in_changes_between_members_as_percent_of_their_mean_size": 390.0}}}, {"quantity": "the crystal's ionisation energy through the film's faces, as their mean, in eV", "methods_and_checks": ["Single points, in VASP unless another code is named, on r²SCAN+rVV10 structures that the learned potential PET-MAD searched, at 0 K with static nuclei. One-shot HSE06 is HSE06's energy and levels on r²SCAN+rVV10's orbitals, without self-consistency. The crystals' ionisation energies in HSE06, one-shot or self-consistent, against 9 from photoemission on oxides and GaN: 7% off on average (our mark is 10%), and 3 are too large in size; the changes between them are 71% off (mark 50%), and 24 of 27 go the right way. This missed our marks. A search with twice the effort, from another seed, found a lower form, by over 0.02 J/m², in 3 of 34 films with an ending or moved ions that keep their phase. The largest gain was 0.09 J/m², or 8% of their mean surface energy. The records give the forms so found, but a film with no such start may have missed as much. With hydrogen on the faces, the levels depend on which of several nearly tied arrangements is lowest. In 33 of our first 94 watered films with several forms, those within 0.1 eV of each other differed by over 0.5 eV in the vacuum's step, and by up to 1.9 eV, or 30% of an ionisation energy. One-shot gaps are wider than self-consistent ones by 10% in TiO2, 32% in CeO2, and within 5% of them in our other compounds that had both."], "members": [{"member": "TiO2", "note": "It was cut through a plane of cations, which left at least one face grooved or stepped, with its outer plane only partly filled. Its layers here are equal groups of cations in order of their heights as cut, and one may span two planes. It lies on another cut of the crystal than the one that breaks the fewest bonds, on which it ended higher or left its phase. Like films may lie on either cut, and a difference between them can be mainly due to that. The bare film that its change counts from lies on another cut of the crystal, so that change includes rearranging the film from one cut to the other.", "r²SCAN+rVV10": 6.97, "one-shot HSE06": 7.63}, {"member": "GeO2", "note": "It was cut through a plane of cations, which left at least one face grooved or stepped, with its outer plane only partly filled. Its layers here are equal groups of cations in order of their heights as cut, and one may span two planes. It lies on another cut of the crystal than the one that breaks the fewest bonds, on which it ended higher or left its phase. Like films may lie on either cut, and a difference between them can be mainly due to that. The bare film that its change counts from lies on another cut of the crystal, so that change includes rearranging the film from one cut to the other.", "r²SCAN+rVV10": 7.62, "one-shot HSE06": 8.46}], "agreement": {"margin": 0.05, "one-shot HSE06 against r²SCAN+rVV10": {"on_each_member's_sign": {"agree": 2, "disagree": 0}, "on_each_pair's_order": {"agree": 1, "disagree": 0}, "mean_difference": 0.75, "mean_absolute_difference_as_percent_of_the_mean_size": 10.3, "mean_absolute_difference_in_changes_between_members_as_percent_of_their_mean_size": 27.7}}}, {"quantity": "the energy of the change from the bare film, against free H2O at 0 K, in eV for each (H2O taken up)", "methods_and_checks": ["Single points, in VASP unless another code is named, on r²SCAN+rVV10 structures that the learned potential PET-MAD searched, at 0 K with static nuclei. One-shot HSE06 is HSE06's energy and levels on r²SCAN+rVV10's orbitals, without self-consistency. r²SCAN+rVV10's adsorption energies of water, with no vibrations, against 10 heats measured on oxides' powders: 39% off on average (our mark is 25%), and 10 are too large in size; the changes between them are 59% off (mark 50%), and 26 of 33 go the right way. This missed our marks. r²SCAN+rVV10's adsorption energies of water and ammonia, with no vibrations, against 6 from thermal desorption off single faces of TiO2 and MgO: 24% off on average (our mark is 25%), and 5 are too large in size; the changes between them are 40% off (mark 50%), and 6 of 6 go the right way. This met our marks. r²SCAN+rVV10's surface energies with water, against 7 measured on powders: 62% off on average (our mark is 25%), and 0 are too large in size; the changes between them are 92% off (mark 50%), and 13 of 17 go the right way. This missed our marks. A search with twice the effort, from another seed, found a lower form, by over 0.02 J/m², in 3 of 34 films with an ending or moved ions that keep their phase. The largest gain was 0.09 J/m², or 8% of their mean surface energy. The records give the forms so found, but a film with no such start may have missed as much."], "members": [{"member": "TiO2", "note": "It was cut through a plane of cations, which left at least one face grooved or stepped, with its outer plane only partly filled. Its layers here are equal groups of cations in order of their heights as cut, and one may span two planes. It lies on another cut of the crystal than the one that breaks the fewest bonds, on which it ended higher or left its phase. Like films may lie on either cut, and a difference between them can be mainly due to that. The bare film that its change counts from lies on another cut of the crystal, so that change includes rearranging the film from one cut to the other.", "r²SCAN+rVV10": -1.918, "r²SCAN": -1.798, "PBEsol": -1.608, "LDA": -1.875, "one-shot HSE06": -1.677}, {"member": "GeO2", "note": "It was cut through a plane of cations, which left at least one face grooved or stepped, with its outer plane only partly filled. Its layers here are equal groups of cations in order of their heights as cut, and one may span two planes. It lies on another cut of the crystal than the one that breaks the fewest bonds, on which it ended higher or left its phase. Like films may lie on either cut, and a difference between them can be mainly due to that. The bare film that its change counts from lies on another cut of the crystal, so that change includes rearranging the film from one cut to the other.", "r²SCAN+rVV10": -2.921, "r²SCAN": -2.782, "PBEsol": -2.602, "LDA": -2.961, "one-shot HSE06": -2.711}], "agreement": {"margin": 0.03, "all methods": {"on_each_member's_sign": {"agree": 2, "disagree": 0}, "on_each_pair's_order": {"agree": 1, "disagree": 0}}, "r²SCAN against r²SCAN+rVV10": {"on_each_member's_sign": {"agree": 2, "disagree": 0}, "on_each_pair's_order": {"agree": 1, "disagree": 0}, "mean_difference": 0.129, "mean_absolute_difference_as_percent_of_the_mean_size": 5.4, "mean_absolute_difference_in_changes_between_members_as_percent_of_their_mean_size": 1.9}, "PBEsol against r²SCAN+rVV10": {"on_each_member's_sign": {"agree": 2, "disagree": 0}, "on_each_pair's_order": {"agree": 1, "disagree": 0}, "mean_difference": 0.314, "mean_absolute_difference_as_percent_of_the_mean_size": 13.0, "mean_absolute_difference_in_changes_between_members_as_percent_of_their_mean_size": 0.9}, "LDA against r²SCAN+rVV10": {"on_each_member's_sign": {"agree": 2, "disagree": 0}, "on_each_pair's_order": {"agree": 1, "disagree": 0}, "mean_difference": 0.0015, "mean_absolute_difference_as_percent_of_the_mean_size": 1.7, "mean_absolute_difference_in_changes_between_members_as_percent_of_their_mean_size": 8.3}, "one-shot HSE06 against r²SCAN+rVV10": {"on_each_member's_sign": {"agree": 2, "disagree": 0}, "on_each_pair's_order": {"agree": 1, "disagree": 0}, "mean_difference": 0.225, "mean_absolute_difference_as_percent_of_the_mean_size": 9.3, "mean_absolute_difference_in_changes_between_members_as_percent_of_their_mean_size": 3.1}}}, {"quantity": "the mean surface stress, in N/m", "methods_and_checks": ["Single points, in VASP unless another code is named, on r²SCAN+rVV10 structures that the learned potential PET-MAD searched, at 0 K with static nuclei. One-shot HSE06 is HSE06's energy and levels on r²SCAN+rVV10's orbitals, without self-consistency. It hasn't been checked against measurements. A search with twice the effort, from another seed, found a lower form, by over 0.02 J/m², in 3 of 34 films with an ending or moved ions that keep their phase. The largest gain was 0.09 J/m², or 8% of their mean surface energy. The records give the forms so found, but a film with no such start may have missed as much."], "members": [{"member": "TiO2", "note": "It was cut through a plane of cations, which left at least one face grooved or stepped, with its outer plane only partly filled. Its layers here are equal groups of cations in order of their heights as cut, and one may span two planes. It lies on another cut of the crystal than the one that breaks the fewest bonds, on which it ended higher or left its phase. Like films may lie on either cut, and a difference between them can be mainly due to that. The bare film that its change counts from lies on another cut of the crystal, so that change includes rearranging the film from one cut to the other.", "r²SCAN+rVV10": -1.91}, {"member": "GeO2", "note": "It was cut through a plane of cations, which left at least one face grooved or stepped, with its outer plane only partly filled. Its layers here are equal groups of cations in order of their heights as cut, and one may span two planes. It lies on another cut of the crystal than the one that breaks the fewest bonds, on which it ended higher or left its phase. Like films may lie on either cut, and a difference between them can be mainly due to that. The bare film that its change counts from lies on another cut of the crystal, so that change includes rearranging the film from one cut to the other.", "r²SCAN+rVV10": -2.32}]}]}